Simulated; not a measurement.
{"series": "Ions by the loss of MeCp from Co(MeCp)L (L neutral), in the gas", "what_changes": "the ligand L", "about": "These values are gathered from the members' own records, and the series may have further members that aren't given here. A pair of members is compared in the methods that have both. The methods disagree on it if two put it in opposite orders, each by more than any stated margin, and it's otherwise too close to tell if one is within that margin. Signs are counted likewise. A percentage is null where the mean size is within the margin. Agreement between methods doesn't show that they're right.", "quantities": [{"quantity": "the threshold at 0 K of dissociative attachment, with the electron on what is lost, in eV", "methods_and_checks": ["A threshold is the least energy that an electron has to bring for the parts at rest, with no barrier or resonance calculated, and a negative one means that the step gives out energy. Single points in PySCF, in a triple-zeta basis with diffuse functions (quadruple zeta for CCSD(T)), on ωB97X-D3(BJ) structures, with a shared spin–orbit shift and, unless the value is vertical, zero-point energy. A member may never have been made. Each ion has the lowest form that any start reached. Other isomers weren't searched for, and may lie lower. Thresholds of attachment aren't checked against measurements."], "members": [{"member": "e⁻ + Co(MeCp)(chd) → Co(chd) + MeCp⁻ (L = chd, 1,3-cyclohexadiene)", "note": "The methods disagree on the spin of Co(chd): the doublet is lower in B2GP-PLYP-D3(BJ), by up to 0.10 eV. The relaxed Co(chd) is taken as the quartet in every method. The double hybrid lies 1.30 eV outside the other functionals' range for this value. Either side may be wrong, as where one determinant describes a species badly. Its own record has more doubts.", "ωB97M-V": 2.57, "PBE0-D3(BJ)": 2.42, "r²SCAN-D4": 2.99, "B2GP-PLYP-D3(BJ)": 4.29}, {"member": "e⁻ + Co(MeCp)(C4H6) → Co(C4H6) + MeCp⁻ (L = C4H6, butadiene)", "note": "The methods disagree on the spin of Co(C4H6): the doublet is lower in B2GP-PLYP-D3(BJ), by up to 0.02 eV. The relaxed Co(C4H6) is taken as the quartet in every method. The double hybrid lies 1.13 eV outside the other functionals' range for this value. Either side may be wrong, as where one determinant describes a species badly.", "ωB97M-V": 2.24, "PBE0-D3(BJ)": 2.09, "r²SCAN-D4": 2.68, "B2GP-PLYP-D3(BJ)": 3.81}, {"member": "e⁻ + Co(MeCp)(CO) → Co(CO) + MeCp⁻ (L = CO, carbonyl)", "note": "In the reference determinant of B2GP-PLYP-D3(BJ), Co(MeCp)(CO) is a mixture of spins (⟨S²⟩ is 2.17, against 2.00 for a pure triplet), which makes B2GP-PLYP-D3(BJ) less sure. In ωB97M-V, Co(CO) is a mixture of spins (⟨S²⟩ is 0.99, against 0.75 for a pure doublet), and no energy is corrected for that.", "ωB97M-V": 2.14, "PBE0-D3(BJ)": 2.22, "r²SCAN-D4": 2.29, "B2GP-PLYP-D3(BJ)": 2.34}], "agreement": {"margin": 0.05, "all methods": {"on_each_member's_sign": {"agree": 3, "disagree": 0}, "on_each_pair's_order": {"agree": 2, "disagree": 1}}, "PBE0-D3(BJ) against ωB97M-V": {"on_each_member's_sign": {"agree": 3, "disagree": 0}, "on_each_pair's_order": {"agree": 2, "disagree": 1}, "mean_difference": -0.0733, "mean_absolute_difference_as_percent_of_the_mean_size": 5.5, "mean_absolute_difference_in_changes_between_members_as_percent_of_their_mean_size": 53.5}, "r²SCAN-D4 against ωB97M-V": {"on_each_member's_sign": {"agree": 3, "disagree": 0}, "on_each_pair's_order": {"agree": 3, "disagree": 0}, "mean_difference": 0.337, "mean_absolute_difference_as_percent_of_the_mean_size": 14.5, "mean_absolute_difference_in_changes_between_members_as_percent_of_their_mean_size": 67.4}, "B2GP-PLYP-D3(BJ) against ωB97M-V": {"on_each_member's_sign": {"agree": 3, "disagree": 0}, "on_each_pair's_order": {"agree": 3, "disagree": 0}, "mean_difference": 1.16, "mean_absolute_difference_as_percent_of_the_mean_size": 50.2, "mean_absolute_difference_in_changes_between_members_as_percent_of_their_mean_size": 353.5}}}, {"quantity": "the threshold at 0 K of dissociative ionisation, in eV", "methods_and_checks": ["A threshold is the least energy that an electron has to bring for the parts at rest, with no barrier or resonance calculated, and a negative one means that the step gives out energy. Single points in PySCF, in a triple-zeta basis with diffuse functions (quadruple zeta for CCSD(T)), on ωB97X-D3(BJ) structures, with a shared spin–orbit shift and, unless the value is vertical, zero-point energy. A member may never have been made. Each ion has the lowest form that any start reached. Other isomers weren't searched for, and may lie lower. The check that follows covers only the members that are marked as within it. On 16 measured thresholds of dissociative ionisation (of halomethanes, three hydrides and three carbonyls), ωB97M-V is off by a mean of 0.25 eV (2.1%), which passes the limit of 3% that was set beforehand, as do its trends."], "members": [{"member": "e⁻ + Co(MeCp)(chd) → Co(chd)⁺ + MeCp + 2 e⁻ (L = chd, 1,3-cyclohexadiene)", "ωB97M-V": 9.7, "PBE0-D3(BJ)": 9.77, "r²SCAN-D4": 10.51, "B2GP-PLYP-D3(BJ)": 11.09}, {"member": "e⁻ + Co(MeCp)(C4H6) → Co(C4H6)⁺ + MeCp + 2 e⁻ (L = C4H6, butadiene)", "ωB97M-V": 9.96, "PBE0-D3(BJ)": 10.02, "r²SCAN-D4": 10.76, "B2GP-PLYP-D3(BJ)": 11.23}, {"member": "e⁻ + Co(MeCp)(CO) → Co(CO)⁺ + MeCp + 2 e⁻ (L = CO, carbonyl)", "note": "In the reference determinant of B2GP-PLYP-D3(BJ), Co(MeCp)(CO) is a mixture of spins (⟨S²⟩ is 2.17, against 2.00 for a pure triplet), which makes B2GP-PLYP-D3(BJ) less sure.", "ωB97M-V": 10.35, "PBE0-D3(BJ)": 10.55, "r²SCAN-D4": 11.07, "B2GP-PLYP-D3(BJ)": 10.64}], "agreement": {"margin": 0.05, "all methods": {"on_each_member's_sign": {"agree": 3, "disagree": 0}, "on_each_pair's_order": {"agree": 1, "disagree": 2}}, "PBE0-D3(BJ) against ωB97M-V": {"on_each_member's_sign": {"agree": 3, "disagree": 0}, "on_each_pair's_order": {"agree": 3, "disagree": 0}, "mean_difference": 0.11, "mean_absolute_difference_as_percent_of_the_mean_size": 1.1, "mean_absolute_difference_in_changes_between_members_as_percent_of_their_mean_size": 21.5}, "r²SCAN-D4 against ωB97M-V": {"on_each_member's_sign": {"agree": 3, "disagree": 0}, "on_each_pair's_order": {"agree": 3, "disagree": 0}, "mean_difference": 0.777, "mean_absolute_difference_as_percent_of_the_mean_size": 7.8, "mean_absolute_difference_in_changes_between_members_as_percent_of_their_mean_size": 13.8}, "B2GP-PLYP-D3(BJ) against ωB97M-V": {"on_each_member's_sign": {"agree": 3, "disagree": 0}, "on_each_pair's_order": {"agree": 1, "disagree": 2}, "mean_difference": 0.983, "mean_absolute_difference_as_percent_of_the_mean_size": 9.8, "mean_absolute_difference_in_changes_between_members_as_percent_of_their_mean_size": 169.2}}}, {"quantity": "the threshold at 0 K of dissociative attachment, with the electron on what remains, in eV", "methods_and_checks": ["A threshold is the least energy that an electron has to bring for the parts at rest, with no barrier or resonance calculated, and a negative one means that the step gives out energy. Single points in PySCF, in a triple-zeta basis with diffuse functions (quadruple zeta for CCSD(T)), on ωB97X-D3(BJ) structures, with a shared spin–orbit shift and, unless the value is vertical, zero-point energy. A member may never have been made. Each ion has the lowest form that any start reached. Other isomers weren't searched for, and may lie lower. Thresholds of attachment aren't checked against measurements."], "members": [{"member": "e⁻ + Co(MeCp)(chd) → Co(chd)⁻ + MeCp (L = chd, 1,3-cyclohexadiene)", "note": "The methods disagree on the spin of Co(chd)⁻: the triplet is lower in ωB97M-V, by up to 0.06 eV. The relaxed Co(chd)⁻ is taken as the quintet in every method. The double hybrid lies 1.31 eV outside the other functionals' range for this value. Either side may be wrong, as where one determinant describes a species badly.", "ωB97M-V": 3.68, "PBE0-D3(BJ)": 3.45, "r²SCAN-D4": 3.98, "B2GP-PLYP-D3(BJ)": 5.29}, {"member": "e⁻ + Co(MeCp)(C4H6) → Co(C4H6)⁻ + MeCp (L = C4H6, butadiene)", "note": "The methods disagree on the spin of Co(C4H6)⁻: the quintet is lower in B2GP-PLYP-D3(BJ), by up to 0.07 eV. The relaxed Co(C4H6)⁻ is taken as the triplet in every method. The double hybrid lies 1.30 eV outside the other functionals' range for this value. Either side may be wrong, as where one determinant describes a species badly. Its own record has more doubts.", "ωB97M-V": 3.27, "PBE0-D3(BJ)": 3.17, "r²SCAN-D4": 3.72, "B2GP-PLYP-D3(BJ)": 5.02}, {"member": "e⁻ + Co(MeCp)(CO) → Co(CO)⁻ + MeCp (L = CO, carbonyl)", "note": "In the reference determinant of B2GP-PLYP-D3(BJ), Co(MeCp)(CO) is a mixture of spins (⟨S²⟩ is 2.17, against 2.00 for a pure triplet), which makes B2GP-PLYP-D3(BJ) less sure. In ωB97M-V, Co(CO)⁻ is a mixture of spins (⟨S²⟩ is 2.25, against 2.00 for a pure triplet), and no energy is corrected for that.", "ωB97M-V": 3.13, "PBE0-D3(BJ)": 2.96, "r²SCAN-D4": 2.79, "B2GP-PLYP-D3(BJ)": 3.18}], "agreement": {"margin": 0.05, "all methods": {"on_each_member's_sign": {"agree": 3, "disagree": 0}, "on_each_pair's_order": {"agree": 3, "disagree": 0}}, "PBE0-D3(BJ) against ωB97M-V": {"on_each_member's_sign": {"agree": 3, "disagree": 0}, "on_each_pair's_order": {"agree": 3, "disagree": 0}, "mean_difference": -0.167, "mean_absolute_difference_as_percent_of_the_mean_size": 5.0, "mean_absolute_difference_in_changes_between_members_as_percent_of_their_mean_size": 23.6}, "r²SCAN-D4 against ωB97M-V": {"on_each_member's_sign": {"agree": 3, "disagree": 0}, "on_each_pair's_order": {"agree": 3, "disagree": 0}, "mean_difference": 0.137, "mean_absolute_difference_as_percent_of_the_mean_size": 10.8, "mean_absolute_difference_in_changes_between_members_as_percent_of_their_mean_size": 143.6}, "B2GP-PLYP-D3(BJ) against ωB97M-V": {"on_each_member's_sign": {"agree": 3, "disagree": 0}, "on_each_pair's_order": {"agree": 3, "disagree": 0}, "mean_difference": 1.14, "mean_absolute_difference_as_percent_of_the_mean_size": 33.8, "mean_absolute_difference_in_changes_between_members_as_percent_of_their_mean_size": 309.1}}}]}